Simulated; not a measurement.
{"material": "amorphous SiO₂/largely crystalline HfO₂ with an oxide layer of 75% Sc and 25% Mo", "family": "dipole layers between amorphous silica and largely crystalline hafnia", "design": {"dopant": "Sc", "codopant": "Mo", "share": 25}, "added_cations_1e14_per_cm2": {"Mo": 1.81, "Sc": 5.44}, "method": "Learned potentials made this structure. NEP89 quenched the two films, and PET-MAD relaxed them, and then, with every mass set to 25 u, melted the middle of the stack at 5000 K, held it at 3200 K for 4.5 ps, cooled it to 1400 K in 9 ps and then to 100 K, and relaxed it. r²SCAN at 500 eV (PAW, Γ point, dipole correction) then relaxed it for up to 12 steps, towards 0.12 eV/Å. Atoms tagged 0 stayed where the potentials put them, and those tagged 2 moved as one body. The undoped stacks' and crystalline oxides' values were calculated beforehand in the DFT code, with the same PAW files. A threshold shift is the vacuum step of a blank, which is the same stack with a layer of HfO₂, less this stack's.", "check_against_measurements": "This method missed its check: for six elements, differences between mean shifts were 0.32 V off, where 0.25 was allowed and predicting no change gives 0.44. That supports a large change's direction, and not its size. The other quantities are unchecked. No measured shift was compared for Mo. Measured with Sc alone, in other stacks: −0.05 V for a whole film of its oxide, with fixed charge taken out (Adachi et al., ECS Transactions 11(4), 157, 2007).", "limits": "There is no silicon channel, gate metal or fixed charge, and the layer was put at the interface by hand. The potentials have no explicit long-range electrostatics. PET-MAD's energies favour large dipoles more than r²SCAN's do, so it probably exaggerates differences between layers. The slab's free faces can set its gap. The melt's height is fixed by an assumed volume for each oxide, which the added thickness mostly repeats.", "note": "This is one small glass. Its step scatters from glass to glass by 0.6 to 1.2 V, depending on the layer, so only the mean of many is a prediction. A state's shares are as the DFT code divides it among the atoms, and another division would give other shares.", "zero_of_the_shifts": "The blank only adds HfO₂ to HfO₂, which should shift nothing, yet its vacuum step lies 0.26 ± 0.05 V from that of the stack with no layer, for an unknown cause. So the zero of these shifts is unsure by about that much, and those from the blank were mostly more negative than the measured ones. This layer's mean shift is negative from the blank and positive from the stack with no layer, so the calculation doesn't show which way it moves a threshold.", "threshold_shift_of_all_cells_V": {"mean": -0.052, "standard_error": 0.078, "cells": 125, "mean_from_the_stack_with_no_layer": 0.204}, "r2SCAN": {"vacuum_step_hafnia_less_silica_eV": -0.9, "slab_gap_eV": 3.083, "highest_filled_state_shares": {"Si": 0.0, "O": 0.96, "Hf": 0.04, "Sc": 0.0, "Mo": 0.0}, "lowest_empty_state_shares": {"Si": 0.01, "O": 0.37, "Hf": 0.04, "Sc": 0.05, "Mo": 0.53}, "threshold_shift_V": -0.626, "largest_force_left_eV_per_angstrom": 0.237, "dopants": {"Mo": {"effective_coordination_number": 3.91, "oxygen_bond_angstrom": 1.781, "share_of_its_oxygens_on_Si": 0.12, "share_of_its_oxygens_on_Hf": 0.38}, "Sc": {"effective_coordination_number": 4.84, "oxygen_bond_angstrom": 2.089, "share_of_its_oxygens_on_Si": 0.3, "share_of_its_oxygens_on_Hf": 0.57}}, "Si_O_Si_bridges": 42, "oxygens_on_one_Si": 12, "O_O_bonds": 0}, "structure_from_the_learned_potentials": {"cell_angstrom": [10.5, 10.5, 29.0], "elements": "Si Si O O Si O Si O Si Si O O O O O O Si O O Si O O Si O O O O O Si O O O O Si O O Si Si O O Si O Si Si O O Si Si O O O O O O Si O O O O O O O Si O O Si O Si Si O O Si O O O Hf Hf O Hf Hf O Hf Hf O O O O O O Hf O O O O O O O O O Hf Hf O O O Hf Hf O O O Hf O O O O Hf O Hf O O Hf Hf O Hf Hf Hf Hf O O O O O Hf O Hf O O O O O Hf O O O Hf O O O Sc O O Sc Sc O Sc O Sc O Sc O O O O Mo O O O Mo", "tags": "10101111000111100010000110110000000110011110001110101001110001100001000111221222111212212211122122212112111212222121112212112121112222112121112211111111111111111111111", "positions_angstrom": [[1.767, 5.304, 18.922], [3.743, 7.962, 6.049], [7.921, 9.089, 11.69], [6.683, 7.696, 7.944], [8.911, 7.862, 11.876], [1.367, 7.963, 9.318], [7.318, 0.041, 11.389], [2.732, 5.652, 9.118], [7.82, 4.75, 7.102], [2.595, 2.684, 7.378], [5.491, 1.182, 6.215], [1.508, 0.218, 12.07], [6.178, 4.665, 11.598], [6.883, 0.594, 12.878], [5.971, 10.2, 10.525], [7.615, 5.301, 8.62], [2.109, 6.927, 8.358], [10.08, 1.79, 8.215], [6.225, 6.878, 10.329], [6.416, 6.373, 8.828], [4.412, 10.348, 8.177], [3.906, 3.559, 7.698], [4.159, 0.345, 6.641], [8.279, 0.891, 10.38], [3.464, 9.098, 13.022], [9.396, 4.462, 6.939], [2.261, 2.71, 11.524], [4.041, 1.238, 10.307], [6.806, 7.455, 6.332], [1.114, 6.364, 7.226], [6.284, 1.548, 8.712], [2.072, 2.208, 8.815], [2.573, 7.153, 5.197], [4.028, 4.717, 8.818], [5.128, 5.672, 8.166], [10.456, 1.97, 10.894], [10.351, 8.512, 9.343], [6.64, 1.864, 7.146], [7.368, 5.939, 6.077], [4.347, 9.215, 18.469], [1.04, 1.806, 12.086], [0.169, 5.099, 15.342], [10.027, 9.282, 14.32], [9.496, 8.738, 6.404], [3.752, 9.564, 5.749], [1.523, 3.654, 6.705], [3.052, 2.493, 10.157], [9.781, 1.089, 9.73], [4.067, 3.799, 10.146], [0.493, 5.216, 5.009], [8.547, 1.805, 19.354], [6.892, 3.44, 6.869], [6.54, 7.888, 17.546], [9.544, 8.254, 7.965], [1.056, 6.641, 5.634], [9.661, 7.613, 10.486], [9.262, 0.165, 14.399], [10.389, 10.09, 9.64], [3.296, 7.754, 7.613], [2.926, 1.389, 6.488], [8.011, 1.134, 6.749], [7.539, 2.783, 16.38], [6.503, 6.285, 11.802], [10.473, 7.84, 5.452], [5.292, 7.533, 5.716], [9.605, 1.288, 6.721], [10.063, 10.273, 6.339], [5.192, 0.56, 9.408], [0.107, 3.94, 6.001], [7.954, 8.522, 5.862], [10.096, 2.412, 5.612], [2.276, 10.114, 13.36], [4.716, 3.68, 15.782], [6.171, 9.354, 20.355], [2.056, 3.992, 22.174], [8.776, 0.491, 23.556], [4.91, 0.414, 19.84], [4.774, 7.497, 21.98], [3.529, 0.493, 23.565], [6.19, 2.243, 22.455], [3.679, 4.773, 13.549], [0.909, 7.036, 16.172], [4.177, 1.997, 16.593], [10.027, 3.995, 21.97], [0.831, 1.994, 20.357], [10.026, 0.494, 21.974], [4.825, 2.246, 23.932], [5.586, 0.943, 15.405], [4.775, 0.497, 21.978], [0.943, 5.743, 22.456], [9.724, 8.298, 15.601], [0.869, 6.12, 20.047], [8.235, 5.303, 16.275], [10.024, 7.494, 21.971], [2.055, 7.495, 22.176], [3.777, 2.87, 18.438], [10.073, 2.246, 23.93], [7.633, 9.244, 23.98], [7.633, 5.739, 23.985], [5.65, 9.645, 16.772], [6.19, 9.243, 22.458], [6.124, 4.245, 18.225], [5.613, 0.957, 17.938], [2.383, 2.244, 23.991], [10.026, 7.608, 19.834], [9.925, 0.593, 19.845], [3.211, 5.208, 19.636], [2.384, 9.244, 23.99], [2.346, 6.707, 14.828], [3.528, 7.493, 23.567], [7.305, 0.493, 22.164], [4.775, 4.001, 21.98], [2.055, 0.493, 22.177], [3.005, 0.688, 19.683], [0.942, 2.243, 22.459], [0.638, 0.567, 18.2], [6.243, 4.895, 16.29], [5.867, 5.763, 20.35], [10.074, 9.24, 23.93], [8.779, 7.49, 23.557], [8.526, 8.403, 17.347], [7.632, 2.241, 23.979], [1.818, 2.196, 18.618], [6.206, 7.534, 19.555], [0.942, 9.242, 22.459], [2.246, 9.671, 18.43], [7.305, 3.993, 22.165], [7.615, 10.029, 16.485], [0.886, 9.164, 20.152], [8.748, 3.179, 14.135], [7.302, 7.491, 22.172], [3.528, 3.993, 23.566], [10.074, 5.741, 23.927], [8.778, 3.991, 23.555], [9.069, 9.401, 18.951], [1.852, 8.54, 16.951], [4.825, 5.744, 23.942], [5.812, 2.255, 20.243], [2.382, 5.744, 23.986], [4.811, 4.102, 19.821], [4.992, 2.351, 12.973], [6.486, 4.432, 14.242], [4.827, 9.246, 23.936], [6.188, 5.741, 22.463], [5.103, 9.005, 15.013], [2.068, 5.853, 17.394], [2.345, 2.967, 16.135], [1.247, 1.518, 15.337], [10.125, 7.172, 17.85], [2.768, 0.626, 17.011], [7.1, 2.401, 18.317], [4.166, 7.41, 14.224], [10.196, 2.55, 16.365], [7.698, 1.261, 14.914], [4.816, 6.199, 15.859], [4.946, 0.163, 13.646], [9.942, 8.29, 13.044], [3.055, 4.918, 15.641], [8.089, 7.149, 19.492], [0.986, 3.949, 18.624], [8.049, 6.543, 12.238], [0.714, 2.209, 13.591], [9.333, 3.916, 15.591], [1.124, 9.679, 14.458], [5.469, 6.793, 12.889], [3.038, 0.807, 14.205], [5.224, 4.057, 13.078]]}, "structure_after_r2SCAN": {"cell_angstrom": [10.5, 10.5, 29.0], "elements": "Si Si O O Si O Si O Si Si O O O O O O Si O O Si O O Si O O O O O Si O O O O Si O O Si Si O O Si O Si Si O O Si Si O O O O O O Si O O O O O O O Si O O Si O Si Si O O Si O O O Hf Hf O Hf Hf O Hf Hf O O O O O O Hf O O O O O O O O O Hf Hf O O O Hf Hf O O O Hf O O O O Hf O Hf O O Hf Hf O Hf Hf Hf Hf O O O O O Hf O Hf O O O O O Hf O O O Hf O O O Sc O O Sc Sc O Sc O Sc O Sc O O O O Mo O O O Mo", "tags": "10101111000111100010000110110000000110011110001110101001110001100001000111221222111212212211122122212112111212222121112212112121112222112121112211111111111111111111111", "positions_angstrom": [[2.017, 5.234, 18.829], [3.743, 7.962, 6.049], [7.894, 8.954, 11.507], [6.683, 7.696, 7.944], [8.917, 7.776, 11.804], [1.4, 7.985, 9.306], [7.364, -0.047, 11.343], [2.731, 5.651, 9.111], [7.82, 4.75, 7.102], [2.595, 2.684, 7.378], [5.491, 1.182, 6.215], [1.532, 0.121, 12.088], [6.262, 4.524, 11.463], [7.056, 0.426, 12.882], [5.955, 10.213, 10.55], [7.615, 5.301, 8.62], [2.109, 6.927, 8.358], [10.08, 1.79, 8.215], [6.232, 6.845, 10.334], [6.416, 6.373, 8.828], [4.412, 10.348, 8.177], [3.906, 3.559, 7.698], [4.159, 0.345, 6.641], [8.292, 0.836, 10.336], [3.551, 8.966, 12.907], [9.396, 4.462, 6.939], [2.266, 2.644, 11.53], [4.037, 1.238, 10.281], [6.806, 7.455, 6.332], [1.114, 6.364, 7.226], [6.284, 1.548, 8.712], [2.072, 2.208, 8.815], [2.573, 7.153, 5.197], [4.028, 4.717, 8.818], [5.128, 5.672, 8.166], [10.466, 1.887, 10.938], [10.375, 8.496, 9.332], [6.64, 1.864, 7.146], [7.368, 5.939, 6.077], [4.607, 8.835, 18.661], [1.079, 1.711, 12.108], [0.342, 4.879, 15.248], [10.152, 9.127, 14.321], [9.496, 8.738, 6.404], [3.752, 9.564, 5.749], [1.523, 3.654, 6.705], [3.044, 2.482, 10.153], [9.802, 1.061, 9.727], [4.039, 3.801, 10.152], [0.493, 5.216, 5.009], [8.846, 1.56, 19.157], [6.892, 3.44, 6.869], [6.574, 7.7, 17.414], [9.544, 8.254, 7.965], [1.056, 6.641, 5.634], [9.729, 7.539, 10.451], [9.586, 0.1, 14.553], [10.42, 10.071, 9.63], [3.296, 7.754, 7.613], [2.926, 1.389, 6.488], [8.011, 1.134, 6.749], [7.579, 2.625, 16.218], [6.564, 6.128, 11.746], [10.473, 7.84, 5.452], [5.292, 7.533, 5.716], [9.605, 1.288, 6.721], [10.063, 10.273, 6.339], [5.194, 0.559, 9.408], [0.107, 3.94, 6.001], [7.954, 8.522, 5.862], [10.096, 2.412, 5.612], [2.373, 9.968, 13.315], [4.738, 3.431, 15.645], [6.515, 9.331, 20.246], [2.353, 3.92, 22.036], [9.072, 0.418, 23.418], [5.215, 0.335, 19.752], [5.071, 7.424, 21.843], [3.826, 0.421, 23.428], [6.487, 2.17, 22.317], [3.728, 4.558, 13.424], [0.96, 6.83, 16.131], [4.36, 1.726, 16.534], [10.323, 3.923, 21.832], [1.092, 1.873, 20.241], [10.322, 0.421, 21.836], [5.122, 2.174, 23.794], [5.73, 0.773, 15.269], [5.072, 0.424, 21.84], [1.239, 5.671, 22.318], [9.806, 8.092, 15.532], [1.18, 6.137, 19.905], [8.29, 5.144, 16.022], [10.321, 7.422, 21.833], [2.352, 7.422, 22.038], [4.061, 2.736, 18.353], [10.37, 2.173, 23.792], [7.93, 9.172, 23.842], [7.929, 5.666, 23.847], [5.662, 9.439, 16.662], [6.487, 9.171, 22.32], [6.356, 4.111, 18.076], [5.902, 0.794, 17.856], [2.679, 2.171, 23.853], [10.222, 7.539, 19.652], [10.294, 0.433, 19.664], [3.502, 5.138, 19.462], [2.68, 9.171, 23.852], [2.431, 6.558, 14.773], [3.824, 7.421, 23.43], [7.601, 0.42, 22.026], [5.072, 3.928, 21.842], [2.352, 0.421, 22.04], [3.304, 0.572, 19.501], [1.239, 2.17, 22.321], [1.116, 0.487, 17.97], [6.318, 4.644, 16.122], [6.174, 5.674, 20.206], [10.371, 9.167, 23.792], [9.076, 7.417, 23.419], [8.581, 8.182, 17.274], [7.928, 2.168, 23.841], [2.099, 2.182, 18.55], [6.237, 7.516, 19.455], [1.238, 9.17, 22.321], [2.601, 9.482, 18.36], [7.602, 3.921, 22.027], [7.67, 9.82, 16.337], [1.117, 9.094, 20.062], [8.86, 3.053, 13.981], [7.598, 7.418, 22.034], [3.824, 3.92, 23.429], [10.37, 5.668, 23.789], [9.075, 3.918, 23.417], [9.504, 9.293, 18.625], [1.779, 8.271, 17.14], [5.121, 5.671, 23.804], [6.131, 2.177, 20.115], [2.678, 5.671, 23.849], [5.107, 4.028, 19.694], [5.066, 2.152, 12.788], [6.541, 4.189, 14.08], [5.123, 9.173, 23.798], [6.484, 5.668, 22.325], [5.26, 8.81, 14.851], [2.236, 5.65, 17.252], [2.419, 2.4, 16.362], [1.114, 1.242, 15.33], [10.113, 6.808, 17.735], [3.645, -0.18, 16.778], [7.363, 2.258, 18.215], [4.225, 7.266, 14.124], [10.18, 2.395, 16.305], [7.791, 1.012, 14.931], [4.868, 5.957, 15.712], [5.044, 0.001, 13.558], [9.897, 8.279, 12.98], [3.15, 4.752, 15.511], [8.208, 7.31, 19.305], [1.19, 3.885, 18.656], [8.105, 6.428, 12.173], [0.807, 2.115, 13.626], [9.426, 3.776, 15.433], [1.28, 9.39, 14.416], [5.534, 6.569, 12.854], [3.112, 0.645, 14.172], [5.273, 3.863, 12.917]]}, "run_times": ["melt and quench of 2 cells with the learned potential PET-MAD, 64 runs (167 atoms): 2,486 to 5,265 s each on 4 vCPUs (AMD EPYC, Intel Xeon).", "r²SCAN relaxation, 127 runs (167 atoms): 100 to 968 s each on 16 vCPUs (AMD EPYC, Intel Xeon).", "HSE06 single point, 4 runs (167 atoms): 435 to 449 s each on 16 vCPUs (AMD EPYC)."]}